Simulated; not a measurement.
{"formula": "GeNb2O6", "space_group": "R3", "property": "large polarons", "method": {"name": "r²SCAN, by Fröhlich's model and Feynman's solution of it, from the band masses, the Born charges and the vibrations at Γ", "program": "dft", "known_error": "In our tests on six simple semiconductors and halides, the electrons' coupling lay within 20% of the value that follows from measurements in five (listed by Devreese, arXiv:cond-mat/0004497) and was half of it in CuCl (whose measured phonon we took from memory), and holes, edges of d or f bands and compounds of Pb, Bi or Po weren't tested."}, "notes": ["Masses are in electron masses, at the polar phonons' energy from each band edge, and α is the Fröhlich coupling. The model leaves out short-range forces, which can trap a carrier whatever its α.", "Here k is in the reciprocal vectors of the cell that is given.", "The remaining notes are on the crystal's structure and ground state.", "The gap in r²SCAN is typically 20 to 30% too narrow, by our tests."], "caution": "The crystal's structure or ground state is in some doubt; see the notes after the results.", "structure": {"cell": {"a": 10.488, "c": 11.602}, "sites": [["Ge", "3a", 0, 0, 0], ["Ge", "3a", 0, 0, 0.2357], ["Ge", "3a", 0, 0, 0.5684], ["Nb", "9b", 0.0031, 0.657, 0.8131], ["Nb", "9b", 0.017, 0.3392, 0.1092], ["O", "9b", 0.0214, 0.5107, 0.428], ["O", "9b", 0.0514, 0.6772, 0.9641], ["O", "9b", 0.0508, 0.3797, 0.9576], ["O", "9b", 0.0836, 0.1675, 0.113], ["O", "9b", 0.1814, 0.3651, 0.4883], ["O", "9b", 0.194, 0.0979, 0.4863]], "relaxed_in": "r²SCAN", "starting_structure": "a guess, made by putting other elements into another crystal's structure, and relaxing or resizing it with learned potentials"}, "values": {"electron_frohlich_coupling": 5.98, "electron_polaron_binding_meV": null, "electron_polaron_mass_m_e": null, "hole_frohlich_coupling": 7.14, "hole_polaron_binding_meV": null, "hole_polaron_mass_m_e": null, "mean_longitudinal_polar_phonon_meV": 74}, "ground_state": {"method": "r²SCAN", "program": "dft", "energy_above_hull_meV_per_atom": 72, "magnetic_order": "none"}, "notes_on_the_results": {"notes": ["ε∞ is 5.21 and ε₀ is 41.7, and 1/ε∞ − 1/ε₀, as a mean over directions, is 0.166. The longitudinal polar modes that screen most lie between 35 and 116 meV. One mean stands for them only roughly.", "Electrons, at a point near k = (0.33, 0.33, 0): the conductivity mass is 5.2, and α uses ⟨√m⟩² = 6.8. Summed over the polar modes, α is 5.98, and with a mean phonon of 74 meV the length √(ħ/2mω) is 2.8 Å. The polaron is bound by 494 meV, and its mass is 79. With the band's anisotropy, the coupling adds to the polaron's mass, to first order, as α = 8.05 would in a round band. By direction and band, the masses run from about 2.9 to 120 or more, so one mass stands for them only roughly. The polaron's binding and mass count as no value, since so strongly coupled a carrier may well trap itself and hop, which a large polaron's model doesn't describe.", "Holes, at Γ: the conductivity mass is 11, and α uses ⟨√m⟩² = 9.2. Summed over the polar modes, α is 7.14, and with a mean phonon of 73 meV the length √(ħ/2mω) is 2.4 Å. The polaron is bound by 611 meV, and its mass is 170. By direction and band, the masses run from about 5.0 to 16 or more, so one mass stands for them only roughly. The polaron's binding and mass count as no value, since so strongly coupled a carrier may well trap itself and hop, which a large polaron's model doesn't describe. Many carriers would lie further from the edge than the band was followed, so the conductivity mass and the polaron's mass are rough.", "Each band within 0.12 eV of an edge is calculated out to 0.4 Å⁻¹ from it, and interpolated smoothly between the calculated directions. The conductivity mass is from the carriers' mean squared speed in those bands, by Boltzmann's weights. Their kT is set to two fifths of the phonons' energy, so that a parabolic band's current would be carried at that energy.", "For the coupling and the range of masses, a band is taken as a parabola in each direction, which understates α and the polaron's mass where it flattens further out. Where it doesn't reach the phonons' energy, the parabola is fitted where it comes nearest to that, and is rough. In the coupling, a split-off band counts by its Boltzmann factor at 300 K, or is left out if it's over 0.04 eV away and flat in some direction. A polaron's mass is the conductivity mass times the factor that Feynman's whole solution gives for the ellipsoid that best fits its band.", "The remaining notes are on the crystal's structure and ground state.", "Another structure of this formula, one built by analogy with a form of SnNb₂O₆, in space group Cc, lies 55 meV per atom below the crystal."]}, "run_times": {"this_property": ["r²SCAN DFPT Γ-point phonons, permittivity and Born charges with their ground state (27 atoms, 54 k-points, further k-points of its own for the field's response): 3.1 min on 16 vCPUs (Intel Xeon).", "r²SCAN single point with band energies, 2 runs (27 atoms, 32 k-points): 29 s (bands at 77 k-points) and 2.1 min (bands at 392 k-points) on 16 vCPUs (Intel Xeon).", "Together these used 93 vCPU-minutes."]}}